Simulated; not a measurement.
{"formula": "Cu2CdSnS4", "space_group": "Pmn2_1", "property": "point defect", "of": {"defect": "Sn vacancy"}, "method": {"name": "r²SCAN supercell at one k-point, searched from several starting structures in PBEsol, corrected for its size, and set against HSE06's band edges", "program": "VASP 6.6.1, with our DFT code for the band edges and the permittivity, and pydefect 0.10.1 for the correction"}, "notes": ["Charges from +2 to −4 were calculated, in a supercell of 64 atoms whose images lie 12.2 Å apart. There, at one mean-value k-point, away from Γ, VASP relaxed 52 defect structures with PBEsol, and then, with r²SCAN, the best at each charge that the defect held. A relaxation stops, often at its first step in the second functional, once it is predicted to gain under 4 meV more in the first or 8 meV in the second, and that gain is counted. One that runs out of steps may have up to 50 meV left. The size correction (after Kumagai and Oba) uses a static permittivity of 10.8 to 11.8 by axis, from our DFT code's perturbation theory with r²SCAN. That functional gives this crystal a direct gap of only 0.33 eV, so the permittivity is a rough one, from a coarse k-mesh that avoids the points of high symmetry.", "At a charge of −2 or above, the vacancy's holes can bond the anions around it in many ways. So further starting structures brought those anions together, or moved one towards the empty site. The most promising new structures, if any, were also relaxed in r²SCAN, and count where it finds them clearly lower. A still lower one isn't ruled out.", "The remaining notes are on the crystal's structure and ground state.", "r²SCAN puts Cu's and Ag's filled d levels too high, so such a compound's gap is typically 0.6 to 1.1 eV too narrow, and can close."], "caution": "Some of these results are doubtful; see the notes after them.", "structure": {"cell": {"a": 7.853, "b": 6.719, "c": 6.43}, "sites": [["Cu", "4b", 0.2504, 0.1677, 0], ["Cd", "2a", 0, 0.3335, 0.5015], ["Sn", "2a", 0, 0.6737, 0.9994], ["S", "2a", 0, 0.3235, 0.8981], ["S", "2a", 0, 0.6951, 0.3787], ["S", "4b", 0.257, 0.1477, 0.3573]], "relaxed_in": "r²SCAN", "starting_structure": "a guess, made by putting other elements into a known structure and scaling its cell"}, "values": {"host_band_gap_eV": 1.13, "stable_charges": null, "transition_levels": [{"charges": "-1/-2", "above_valence_band_eV": null, "below_conduction_band_eV": null}], "formation_energy_with_fermi_level_at_valence_band_top_eV": {"0": 3.35, "-1": null, "-2": null}, "formation_energy_with_fermi_level_in_mid_gap_eV": null, "growth_for_these_energies": {"favours_the_defect": "most", "chemical_potentials_from_elements_at_0_K_eV": {"Sn": -0.43}, "in_equilibrium_with": ["the phases into which the crystal would decompose, in its place", "solid CdS from the Materials Project", "solid SnS from the Materials Project", "solid Cu₃SnS₄ from Alexandria", "solid Cu₂CdSn₃S₈ from the Materials Project"]}, "opposite_growth": {"chemical_potentials_from_elements_at_0_K_eV": {"Sn": -0.14}, "in_equilibrium_with": ["the phases into which the crystal would decompose, in its place", "elemental Cu", "solid SnS from the Materials Project", "solid Cu₃SnS₄ from Alexandria"], "adds_to_formation_energy_eV": 0.29}, "unpaired_electrons": {"-2": null}}, "ground_state": {"method": "r²SCAN", "program": "our DFT code", "energy_above_hull_meV_per_atom": 9, "magnetic_order": "none"}, "notes_on_the_results": {"notes": ["Aligned by the mean electrostatic potential, HSE06's valence-band top lies 0.66 eV below r²SCAN's, and its conduction-band bottom 0.13 eV above r²SCAN's, whose gap is 0.34 eV with the supercell's settings. These values leave out spin–orbit coupling, which narrows the ground state's gap by 0.02 eV. Unless it is said below, a deep level stays put while those edges move, so its depth changes by that edge's shift.", "The level (−1/−2) isn't given: a further hole may well be held like the one before it, but this method can't show how deeply.", "At a charge of −2, with two unpaired electrons, its 4 nearest S (at first 2.44 Å away) move about 0.1 Å inwards. At a charge of 0, one S atom nearby moves 2.4 Å, into the empty site, and then has 2 S at 2.11 Å. At a charge of +1, with one unpaired electron and 69% of the atoms' spin on two S and two Cu, one S atom nearby moves 2.4 Å, into the empty site, and then has 2 S at 2.10 Å. At a charge of +2, one S atom nearby moves 2.5 Å, into the empty site, and then has 2 S at 2.08 Å.", "These energies put the crystal 9 meV per atom above its competing phases of other formulas, which is within the functional's error, so it is taken as level with them, which narrows the chemical potentials' range or fixes them.", "This method gives each carrier all of its band edge's move from r²SCAN to HSE06, or none of it, though a carrier may really take a part. Carriers that several atoms near the defect share are given none, which may leave the calculated state too low at a charge of +2, +1, −1, −2 and −3. Carriers in a wide orbital are given all of it, which raises the calculated state by 1.3 eV at a charge of −1, and may be too much. So the energy at a charge of +2, +1, −1, −2 or −3 turns on that, and isn't settled. That leaves the list of stable charges and the levels (+2/+1), (+1/0) and (0/−2) unsettled.", "With the Fermi level at the conduction-band bottom, Cu on Sn's site and a distant vacancy of Cu together seem to cost less, so there this vacancy may turn into such a pair. Whether a charge more positive than −1 is stable isn't known, since that turns on an energy that this method can't give.", "These numbers aren't settled, and are only for information. The charges that came out stable are +2, +1, 0 and −2.", "The energy at a charge of −2 and the levels beside it aren't settled, since they turn on whether one of its orbitals shifts with a band edge from r²SCAN to HSE06. Each charge's spin was chosen at a k-point that splits degenerate levels, and in PBEsol unless another came close there, so a higher one may be the true one. Only the nearest neighbours are listed, so longer bonds may be left out.", "Another form of this crystal is 3 meV per atom lower, so this one may be unstable to a distortion that this supercell can't hold.", "Separate calculations, on this crystal or similar ones, suggest that, at a charge of 0, −1, −2, −3 or −4, the vacancy may have a lower structure than this search found. So the values that this is estimated to change most aren't given, and others may be off by some tenths of an eV. The other values and notes are for the structures that were found, which may persist behind a barrier that wasn't calculated."], "on_the_method": {"known_error": "This sort of defect wasn't checked systematically, but donors' levels deeper than 0.1 eV were 0.4 eV from measured ones on average, and anion vacancies' 0.6 eV; formation energies were 0.5 eV off for Schottky and Frenkel pairs, nearly all in halides, and a like calculation of neutral oxygen vacancies was 0.8 eV off."}}, "run_times": {"this_property": ["Our DFT code, r²SCAN single point (16 atoms, 36 k-points): 21 s on 4 vCPUs (Intel Xeon).", "Our DFT code, HSE06 single point with band energies (16 atoms, 54 k-points, bands at 1 k-point): 5.2 min on 16 vCPUs (Intel Xeon).", "Our DFT code, r²SCAN single point with band energies (16 atoms, 64 k-points, bands at 4 k-points): 25 s on 4 vCPUs (Intel Xeon).", "Our DFT code, r²SCAN DFPT permittivity and Born charges with their ground state (16 atoms, 36 k-points): 6.5 min on 16 vCPUs (Intel Xeon).", "Our DFT code, r²SCAN DFPT Γ-point phonons with their ground state (16 atoms, 36 k-points): 57 min on 16 vCPUs (Intel Xeon).", "pydefect, finite-size charge corrections, 49 runs: 1 to 3 s each on 4 vCPUs, summing to 1.9 min.", "Its runs, timed or not, include those on the perfect crystal, and any on an element, but not those behind its hull of competing phases."]}}